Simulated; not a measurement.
{"formula": "SnGeO4", "space_group": "I4_1md", "property": "point defect", "of": {"defect": "O vacancy", "site": ["O", "8b", 0, 0.1944, 0.7327]}, "method": {"name": "DD-RSH-CAM supercell at one k-point, with the atoms held where r²SCAN left them after a search in PBEsol, and corrected for its size", "program": "VASP 6.6.1, with our DFT code for the band gap and the permittivities, and pydefect 0.10.1 for the correction", "known_error": "Seven anion vacancies' levels were 0.2 eV from measured ones on average."}, "notes": ["VASP then ran DD-RSH-CAM on four of the defect's structures and on the perfect cell, with the atoms held. Those are the states that were stable in r²SCAN or might become so, and the hybrid hasn't tested any other charge. The valence-band top is the perfect cell's highest level, moved by r²SCAN's step from its k-point to the true top, and the gap of 4.4 eV is DD-RSH-CAM's by our DFT code. These values leave out spin–orbit coupling, which hardly changes the ground state's gap. DD-RSH-CAM's share of exact exchange falls from 100% at short range to 24% at long range, which is the inverse of the crystal's electronic permittivity, and is half way between at 0.3 Å.", "In our tests on nine oxides of Zn, Cd or main-group metals, DD-RSH-CAM's gap was always wider than the measured one, by 0.7 eV on average. So this gap may be too wide, and levels may lie nearer one edge or both than is given.", "The remaining notes are on the crystal's structure and ground state.", "The gap of an oxide of Zn, Cd, In or tetravalent Sn in r²SCAN is often half the real one."], "caution": "Some of these results are doubtful; see the notes after them.", "structure": {"cell": {"a": 6.506, "c": 6.074}, "sites": [["Sn", "4a", 0, 0, 0], ["Ge", "4a", 0, 0, 0.497], ["O", "8b", 0, 0.1902, 0.2671], ["O", "8b", 0, 0.1944, 0.7327]], "relaxed_in": "r²SCAN", "starting_structure": "a calculated one from the Alexandria database"}, "values": {"host_band_gap_eV": 4.36, "stable_charges": [2, 0], "further_charges_may_be_stable": true, "transition_levels": [{"charges": "+2/0", "above_valence_band_eV": 3.69, "below_conduction_band_eV": 0.67}]}, "ground_state": {"method": "r²SCAN", "program": "our DFT code", "energy_above_hull_meV_per_atom": 50, "magnetic_order": "none"}, "notes_on_the_results": {"notes": ["Charges from +2 to 0 were calculated, in a supercell of 96 atoms whose images lie 11.0 Å apart. There, at one mean-value k-point, away from Γ, VASP relaxed eight defect structures with PBEsol, and then, with r²SCAN, the best at each charge that the defect held. A relaxation stops, often at its first step in the second functional, once it is predicted to gain under 4 meV more in the first or 8 meV in the second, and that gain is counted. One that runs out of steps may have up to 50 meV left. The size correction (after Kumagai and Oba) uses a static permittivity of 10.1 to 17.8 by axis. Of two sites it is on the one that is lowest at a charge of +2, by 0.24 eV in PBEsol. Its other charges were started only there, and on another site its levels may differ.", "As the Fermi level rises through the gap, the defect's charge goes from +2 to 0. (+2/0) lies 3.69 eV above the valence-band top and 0.67 eV below the conduction-band bottom. It takes more than one electron at once (negative U), and there the charge +1 lies 0.19 eV higher. No negative state was found to be stable in the gap.", "Counting from the valence-band top, the study from r²SCAN's energies, in HSE06's gap of 3.1 eV, has (+2/+1) at 2.34 eV; (+1/0) unsettled at 2.60 eV. That puts (+2/+1) 0.71 eV below HSE06's conduction-band bottom. That study's energy at a charge of +1 isn't plain r²SCAN's, whose self-interaction tends to spread a carrier. The trapped electron's energy is taken from its orbital, as calculated in the same structure without that carrier. Not all of that study's levels are settled.", "At a charge of +2, its 2 nearest Ge (at first 1.91 to 1.99 Å away) move about 0.25 Å outwards, and its nearest Sn (at first 2.06 Å away) moves about 0.15 Å outwards. At a charge of 0, its 2 nearest Ge (at first 1.91 to 1.99 Å away) move by up to 0.3 Å outwards, and its nearest Sn (at first 2.06 Å away) moves about 0.2 Å inwards.", "With self-interaction taken out, the study in r²SCAN traps an electron 0.71 eV from the conduction-band bottom, at a charge of +1. Methods can differ by half an eV or more on such a carrier, even on one structure.", "No run was made at a negative charge, since the search stops where PBEsol shows no level of the defect's own for more electrons, so such a state isn't ruled out."]}, "run_times": {"this_property": ["Our DFT code, r²SCAN DFPT permittivity and Born charges with their ground state (12 atoms, 5×5×5 k-mesh, further k-points of its own for the field's response): 17 s on 16 vCPUs (AMD EPYC).", "Our DFT code, RPA@r²SCAN dielectric matrix at one q-point with its ground state (12 atoms, 4 k-points, 1,154 empty bands, 150 eV screening cutoff): 28 s on 16 vCPUs (AMD EPYC).", "Our DFT code, DD-RSH-CAM single point (12 atoms, 4×4×4 k-mesh): 26 s on 16 vCPUs (AMD EPYC).", "Our DFT code, r²SCAN single point (12 atoms, 4×4×4 k-mesh): 8 s on 4 vCPUs (AMD EPYC).", "Our DFT code, HSE06 single point (12 atoms, 4×4×4 k-mesh): 16 s on 16 vCPUs (AMD EPYC).", "Our DFT code, r²SCAN single point with band energies (12 atoms, 192 k-points, bands at 4 k-points): 11 s on 4 vCPUs (AMD EPYC).", "Our DFT code, r²SCAN DFPT Γ-point phonons, permittivity and Born charges with their ground state (12 atoms, 5×5×5 k-mesh, further k-points of its own for the field's response): 35 s on 16 vCPUs (AMD EPYC).", "pydefect, finite-size charge corrections, 17 runs: 2 to 5 s each on 4 vCPUs, summing to 52 s.", "Its runs, timed or not, include those on the perfect crystal, and the semilocal search for the defect's structures."]}}